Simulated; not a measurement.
{"formula": "MgPd2", "space_group": "Pnma", "property": "Seebeck coefficient against doping and temperature", "of": {"carriers": "electrons"}, "method": {"name": "Boltzmann equation at a constant relaxation time, on HSE06's bands with spin–orbit coupling, as our own script fitted them to its levels and r²SCAN's", "program": "The DFT code and BoltzTraP2 26.3.1", "known_error": "In our tests on five undoped semimetals at 300 K, it had the wrong sign in two, and missed the measured coefficients by 8 to 79 μV/K, while it gave another, Fe₂VAl, a false gap of about 1 eV. In later tests with the DFT code on ScAs and WSi₂, whose bands overlap by over 1 eV, it had the right signs, and missed their small coefficients by up to 7 μV/K. Our only test on a doped crystal whose bands overlap by over 0.1 eV in r²SCAN was Cu₃SbSe₄, which is really a semiconductor, and there it missed measured coefficients by up to 370 μV/K."}, "notes": ["Each mass is that of one parabolic band with as many electrons and the same conductivity or Seebeck coefficient. Those are of the electrons alone, and count the undoped crystal's own among them.", "The values without an axis are for grains of all orientations side by side.", "While one sign of carrier conducts, the coefficient depends on how the relaxation time changes with energy, and not on its length. The second set of values has scattering in proportion to the density of states, which in doped crystals missed measurements by more, nearly always falling short, and sometimes had the wrong sign. Among undoped semimetals it had the measured sign in CoSi, NbP, NbAs, TaAs and ScAs, but on r²SCAN's bands not in Fe₂VAl.", "Doping only moves the Fermi level in the static crystal's bands, which is crude at 10²¹ per cm³. Phonon drag and polarons are left out, and whether the crystal can be so doped or so heated isn't calculated."], "caution": "Some of these results are doubtful; see the notes after them.", "values": {"seebeck_coefficient_microvolt_per_K": null}, "structure": {"cell": {"a": 5.47, "b": 4.146, "c": 8.089}, "sites": [["Mg", "4c", 0.1664, 0.25, 0.0979], ["Pd", "4c", 0.0694, 0.25, 0.7643], ["Pd", "4c", 0.1571, 0.25, 0.4272]], "relaxed_in": "r²SCAN", "starting_structure": "a calculated one from the Materials Project"}, "ground_state": {"method": "r²SCAN", "program": "dft", "energy_above_hull_meV_per_atom": 0, "magnetic_order": "none"}, "notes_on_the_results": {"notes": ["The fit to HSE06's levels misses by more than our check allows. The interpolation misses further points by about 20 meV, which is more than our check allows. So the figures are only a guide, and aren't counted as this crystal's values.", "The bands are r²SCAN's, corrected by a fit to HSE06's own levels at 64 k-points. Near the edges the fit misses a point that is left out of it by about 74 meV, on average.", "The bands have an overlap of 1.78 eV, against an overlap of 1.27 eV in r²SCAN with spin–orbit coupling. A narrow gap or an overlap can change much with the method, and these results with it. HSE06 was made self-consistent on a thin k-mesh, which can widen a narrow gap by about 0.05 eV.", "Within 0.3 eV of their bottom, the conduction bands have minima at a point near k = (0.44, 0, 0.02) (2 valleys), at a point near k = (0.21, 0.36, 0) (4 valleys, 0.13 eV higher) and at a point near k = (0, 0.48, 0.15) (4 valleys, 0.23 eV higher). Here k is in the reciprocal axes of the conventional cell. Valleys with a barrier of under 15 meV between them count as one.", "BoltzTraP2 interpolated the bands from 807 k-points that symmetry leaves distinct, and misses further points in and around the overlap by about 20 meV.", "If the real crystal has a gap, even HSE06 may leave it too narrow or closed, since the structure was relaxed without one, which can move the bonds that set it.", "The undoped crystal's own electrons and holes change the coefficient by 10 μV/K or more up to 10²¹ per cm³ at 300 K, up to 10²¹ at 600 K and up to 10²¹ at 900 K, and the second set's often at heavier doping and lower temperature too. Those values hang on the overlap, and on giving electrons and holes the same relaxation time.", "The undoped values hang on the overlap, and the coefficient above all on the assumption that electrons and holes have the same relaxation time.", "The highest power factor is sought among the dopings of 10¹⁷ to 10²¹ per cm³ that give the coefficient the carriers' own sign, and leave the Fermi level within 0.5 eV of the overlap. At 600 and 900 K it is still rising at one of those limits. At 300, 600 and 900 K its coefficient is under 100 μV/K in size, so the carriers' own conduction of heat would leave a poor thermoelectric."]}, "run_times": {"this_property": ["r²SCAN+SOC single point with band energies, 17 runs (12 atoms, 288 k-points): from 30 s (bands at 10 k-points) to 94 s (bands at 73 k-points) on 16 vCPUs (AMD EPYC), summing to 14 min.", "Gaussian-process model of a hybrid's correction to the bands, 5 runs: 1 to 3 s each on 4 vCPUs, summing to 12 s.", "HSE06+SOC single point with band energies, 5 runs (12 atoms, 24 k-points, light settings): from 6.5 min (bands at 9 k-points) to 13 min (bands at 12 k-points) on 16 vCPUs (AMD EPYC), summing to 49 min.", "BoltzTraP2, band interpolation and Boltzmann transport (12 atoms, 26 bands, 807 irreducible k-points): 31 s on 4 vCPUs (Intel Xeon).", "BoltzTraP2, band interpolation and search for valleys (12 atoms, 26 bands, 807 irreducible k-points): 20 s on 4 vCPUs (Intel Xeon).", "Together these used 17 vCPU-hours."]}}